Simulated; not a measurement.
{"formula": "Sn2VF6", "space_group": "P-3m1", "property": "Bader charges", "method": {"name": "r²SCAN+U (U = 1 eV on V), with Bader's analysis of the density", "program": "our DFT code", "known_error": "In our tests on over 100 crystals, our DFT code's and VASP's mean charges of an element differed by 0.01 e in the median, and by about 0.3 e at most, in perchlorates, where our DFT code's match a calculation with all the electrons."}, "notes": ["A Bader charge is not an oxidation state: in a salt it's usually smaller, and in an alloy it also counts how the atoms share the space.", "Our own script averages the atoms' charges, and gives any maximum of the density on a bond between two like atoms of a non-metal or metalloid to those atoms.", "The values leave out spin–orbit coupling.", "The remaining notes are on the crystal's structure and ground state.", "In our tests on five chlorides and bromides, the gap in r²SCAN with a U was up to 1.5 eV too narrow. We have tested no fluoride, whose gap may be several eV too narrow.", "r²SCAN+U can choose the wrong magnetic order, or give one to a crystal that really has none."], "caution": "The crystal's structure or ground state is in some doubt; see the notes after the results.", "values": {"mean_charges_e": {"Sn": 1.59, "V": 1.66, "F": -0.81}, "mean_basin_volumes_Å3": {"Sn": 21.5, "V": 10.9, "F": 14.4}}, "structure": {"cell": {"a": 5.994, "c": 4.508}, "sites": [["Sn", "2d", "1/3", "2/3", 0.473], ["V", "1a", 0, 0, 0], ["F", "6i", 0.1735, 0.8265, 0.7575]], "relaxed_in": "r²SCAN+U (U = 1 eV on V)", "starting_structure": "a calculated one from the Alexandria database"}, "ground_state": {"method": "r²SCAN+U", "program": "our DFT code", "energy_above_hull_meV_per_atom": 103, "magnetic_order": "antiferromagnetic"}, "notes_on_the_results": {"notes": ["The remaining notes are on the crystal's structure and ground state.", "The crystal's relaxation moved far from the starting structure.", "The crystal's relaxation began in space group P-3 with 9 atoms in the primitive cell, and ended within 0.03 Å of the higher symmetry of space group P-3m1."]}, "run_times": {"this_property": ["Our DFT code, r²SCAN+U single point with Bader charges (18 atoms, 196 k-points, spin-polarised): 33 s on 16 vCPUs (Intel Xeon)."]}}